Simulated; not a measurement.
{"property": "XPS core-level shifts at a defect", "host": "hexagonal La₂O₃", "formula": "La2O3", "space_group": "P-3m1", "defect": "an interstitial O", "symbol": "O_i(0)", "charge": 0, "series": ["Core-level shifts of the host's atoms around native defects in hexagonal La₂O₃"], "method": "Every value is calculated by DFT, and not measured, in the plane-wave PAW program VASP 6.6.1. The cell has 120 sites, on a lattice from r²SCAN in our DFT code, with one mean-value k-point, a cutoff of 410 eV and the PAW files La and O. The start is the lowest state of this charge in an earlier search of many sites, shapes and spins, in r²SCAN and HSE06. Its relaxation is in the meta-GGA r²SCAN, as a closed shell. That state's bonds, charges and core levels are used to choose at most three atoms, within 5.5 Å of the defect. On that structure, r²SCAN, the screened hybrid HSE06 and the GGA PBEsol give each one's binding energy as the difference of two total energies (ΔSCF), without and with a whole core hole. Its electron leaves the cell, the valence electrons relax, and the atoms and the other core electrons are held. The hole has no spin, and there is no spin–orbit coupling. Such an energy holds a constant of the PAW file, so only its shift is given, from a reference in the same supercell. Our own code aligns each cell with the perfect one by its far atoms' core levels, and takes out the potential of a charged defect's images, as Kumagai and Oba's point charges (Phys. Rev. B 89, 195205) in the crystal's calculated static permittivity. Bader charges are from critic2, with the smooth valence density summed in the whole density's basins, so they can differ from all-electron ones. The warm-ups start from neutral atoms' density, which in a charged cell draws a harmless warning from VASP's mixer (BRMIX).", "definitions": "A positive shift is to a higher binding energy. It's that between two peaks of one sample, with one Fermi level, in the limit of few defects. A defect that moves the Fermi level also moves all the peaks together, which isn't counted. A charged defect's own potential is counted, with no screening by free carriers or by a nearby defect of the other sign. The initial-state part is from the Kohn–Sham core level in the ground state, and the screening part is the rest, which is negative where the electrons screen the hole better than at the reference. The final state is the one that an SCF with a closed shell reached, and there are no satellites, widths or intensities. Few atoms lie beside a dilute defect, so a shift doesn't show that its peak could be seen. A small v is a vacancy.", "lab_check": "This method missed its lab check, whose mark was a mean miss of 25%. On 36 shifts of a host's atom with one or two known bonds changed, r²SCAN's mean miss was 0.63 eV, or 56% of the measured shifts' mean size (59% in HSE06 and 52% in PBEsol). Of the 34 that were measured at 0.3 eV or more, it gave 33 the right sign and 1 almost no shift, but it gave the smaller shift of Si–H in silicon the wrong sign. All are lines of O, C, Si, Ge or As, so no metal's line was checked, and none was measured at a lone defect in a bulk crystal. They are of the same bond at a surface, at an interface or in a film, where its strain, screening and charge differ. Our shift was too large in 13 of the 14 where our defect was charged (mostly O–H), and too small in 15 of the 22 where it was neutral. On 6 shifts between two forms of a guest, mostly in heavily doped or implanted samples, r²SCAN's mean miss was 2.55 eV (89%), with every sign right. Most of that miss is from two shifts in SiO₂ between forms of opposite charge, which it made about 2.5 times too large.", "known_error": "In our tests in r²SCAN, a cell about twice as large moved 35 shifts at 16 charged defects by a mean 0.02 eV (1.5% of their mean size) and at most 0.08, and 12 shifts at 6 neutral ones by a mean 0.04 eV (6%) and at most 0.15, at a deep defect in silicon. A cutoff of 600 eV with harder PAW files for the light elements moved 20 shifts by a mean 0.01 eV (0.7%). Like atoms' core levels in the perfect cells differ by up to 0.04 eV, and mostly by under 0.01, so a shift of under 0.1 eV means little. Searching 61 defects again, with three times the random moves, found a lower state at 7 of their 183 stable charges (4%).", "lines": [{"line": "O 1s", "atom": "O1", "which": "part of the defect itself, on no site of O's own or sharing one", "neighbours_in_r²SCAN": "1 O at 1.46 Å and 4 La at 2.45 to 3.14 Å", "Bader_charge_in_r²SCAN_e": -0.76, "against": "the mean line of O's sites in the perfect crystal", "shift_eV": {"r²SCAN": 2.77, "HSE06": 2.87, "PBEsol": 2.63}, "agreement_between_methods": "The three methods agree on the sign. They span 0.24 eV, or 9% of their mean size.", "parts_in_r²SCAN_eV": {"initial_state": 2.35, "screening": 0.42}, "alignment_and_images_included_in_r²SCAN_eV": 0.06, "reference_sites_in_r²SCAN": [{"share": 0.33, "neighbours": "6 La at 2.73 Å", "Bader_charge_e": -1.44, "shift_from_the_mean_eV": -0.26}, {"share": 0.67, "neighbours": "4 La at 2.37 to 2.45 Å", "Bader_charge_e": -1.36, "shift_from_the_mean_eV": 0.13}]}], "structure_in_r²SCAN": {"shape": "One O lies 0.73 Å from a 6-fold site of O, with 1 O at 1.46 Å and 4 La at 2.45 to 3.14 Å. The site of O that holds O and O is of kind 1 of 2, which has 6 La at 2.73 Å in the perfect crystal.", "largest_force_eV_per_Å": 0.03, "nearest_and_most_shifted_atoms": {"columns": "atom, x, y and z (Å from the defect's middle), Bader charge (e), and initial-state shift (eV; La 3d and O 1s) from its own site in the perfect crystal, or for one of the defect's own atoms from its reference", "rows": ["O1 0.000 0.000 0.000 -0.76 +2.35", "O2 -1.063 -0.634 -0.774 -0.76 +2.46", "La3 -0.497 2.056 1.234 +2.10 -0.11", "La4 1.529 -1.473 1.224 +2.09 -0.11", "La5 1.463 0.829 -1.930 +2.10 +0.00", "O6 1.496 0.855 1.896 -1.34 -0.06", "La7 -2.525 -1.463 1.157 +2.10 +0.00", "O8 -2.463 0.830 1.784 -1.37 +0.03", "O9 -0.516 -2.558 1.789 -1.37 +0.01", "O10 -0.547 1.924 -2.563 -1.37 +0.02", "O11 1.400 -1.464 -2.557 -1.37 +0.03", "La12 -2.591 0.840 -1.997 +2.09 -0.11", "La13 -0.565 -2.690 -2.008 +2.10 -0.11", "O14 3.408 -0.337 -0.359 -1.44 +0.03", "O15 1.417 3.118 -0.357 -1.44 +0.03", "O16 -2.559 -1.489 -2.670 -1.34 -0.06", "O17 3.408 1.959 -2.552 -1.36 +0.08", "O18 -4.470 -2.593 1.778 -1.36 +0.08"]}, "primitive_cell_Å": ["3.9352 0.0000 0.0000", "-1.9676 3.4080 0.0000", "0.0000 0.0000 6.1270"], "supercell_matrix": [[2, 4, 0], [2, -2, 0], [-1, -2, -2]], "nearest_image_Å": 13.6}, "run_times": ["r²SCAN relaxation in VASP, with core levels and a triplet's single point (121 atoms): 6,762 s on 16 vCPUs (AMD EPYC).", "r²SCAN relaxation of the perfect cell in VASP, with core levels (120 atoms): 1,021 s on 16 vCPUs (AMD EPYC).", "r²SCAN single point in VASP, and its Bader charges in critic2, 2 runs (120 to 121 atoms): 481 to 544 s each on 16 vCPUs (AMD EPYC, Intel Xeon).", "r²SCAN single points without a core hole and with each, in VASP, from a semilocal warm-up, 2 runs (120 to 121 atoms): 1,744 to 2,306 s each on 16 vCPUs (AMD EPYC, Intel Xeon).", "HSE06 single point without a core hole, in VASP, from a semilocal warm-up, 2 runs (120 to 121 atoms): 1,659 to 1,759 s each on 16 vCPUs (AMD EPYC, Intel Xeon).", "HSE06 single point with a core hole, in VASP, from a semilocal warm-up, 3 runs (120 to 121 atoms): 1,027 to 2,230 s each on 16 vCPUs (AMD EPYC, Intel Xeon).", "PBEsol single points without a core hole and with each, in VASP, from a semilocal warm-up, 2 runs (120 to 121 atoms): 330 to 1,007 s each on 16 vCPUs (AMD EPYC).", "PBEsol single point without a core hole, in VASP, from a semilocal warm-up (120 atoms): 292 s on 16 vCPUs (AMD EPYC)."]}